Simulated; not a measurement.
{"formula": "Sc3Rh4Cu", "space_group": "R-3m", "property": "surface energy and work function", "of": {"face": "(1 0 -1 1)", "terminations": ["Cu, with Rh at 0.47 Å beneath it as cut", "Rh, with Sc at 0.50 Å, Rh at 0.96 Å, Sc at 1.42 Å, Rh at 1.89 Å and Sc at 2.34 Å beneath it as cut"]}, "method": {"name": "r²SCAN on a slab", "program": "dft", "known_error": "In our r²SCAN tests, work functions were 0.2 eV too low on average and up to 0.7 (37 faces of 16 crystals), and five elements' mean surface energies within 21% of measurement; compounds' are untested."}, "notes": ["The surface stress is rough: in our test on one face of a metal, it went from 0.8 to 1.9 N/m with the mesh and the thickness.", "The cut breaks 24.5 Sc–Rh (2.66 to 2.77 Å), 12.3 Rh–Cu (2.70 to 2.73 Å), 12.3 Rh–Rh (3.10 to 3.16 Å), 9.2 Sc–Cu (3.05 Å) and 6.1 Sc–Sc (3.23 Å) bonds per nm², for the two new faces together.", "The slab's two sides differ, so its energy and stress are their means, and any pair of numbers is in the order of the terminations.", "The slab is bare and stoichiometric. A learned potential (PET-OMat) chose its cut and starting positions, from which r²SCAN relaxed it, with its middle held. A reconstruction may have been missed, and no other thickness was tried."], "structure": {"cell": {"a": 4.437, "c": 21.723}, "sites": [["Sc", "3a", 0, 0, 0], ["Sc", "6c", 0, 0, 0.2427], ["Rh", "6c", 0, 0, 0.1231], ["Rh", "6c", 0, 0, 0.3758], ["Cu", "3b", 0, 0, 0.5]], "relaxed_in": "r²SCAN", "starting_structure": "a calculated one from the Alexandria database", "slab": {"atoms": 24, "thickness_A": 11.4, "surface_cell": {"a": 4.44, "b": 7.68, "gamma": 106.8}}}, "values": {"mean_surface_energy_J_per_m2": 2.03, "work_function_eV": [4.24, 3.71], "mean_tensile_surface_stress_averaged_over_directions_N_per_m": 1.3, "outer_atoms_move_out_from_slab_middle_A": [{"Cu": -0.27}, {"Rh": -0.26}]}, "ground_state": {"method": "r²SCAN", "program": "dft", "energy_above_hull_meV_per_atom": 0, "magnetic_order": "none"}, "notes_on_the_results": {"notes": ["Another cut of this face gives 2.01 J/m²."]}, "run_times": {"this_property": ["The learned potential PET-OMat, first guess at the structure, which DFT may not use (8 atoms): 15 s on 4 vCPUs (AMD EPYC).", "The learned potential PET-OMat, screening and relaxations of candidate slabs, 3 runs (at most 112 atoms): from 37 s (1 face) to 2.2 min (14 faces) on 16 vCPUs, summing to 3.5 min.", "r²SCAN relaxation in a fixed cell, 6 runs (cell with vacuum): from 29 s (16 atoms, 81 k-points, 5 steps) to 2.5 min (32 atoms, 45 k-points, 5 steps) on 16 vCPUs, summing to 7.6 min.", "r²SCAN single point, 10 runs: from 26 s (16 atoms, 169 k-points, cell with vacuum) to 3.9 min (48 atoms, 56 k-points, cell with vacuum) on 16 vCPUs, summing to 15 min.", "r²SCAN single point (8 atoms, 1,521 k-points): 97 s on 4 vCPUs (Intel Xeon).", "Together these used 7.1 vCPU-hours.", "These runs were for 6 cuts of its faces together."]}}